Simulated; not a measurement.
{"formula": "Mg4RhPd", "space_group": "P4/mmm", "property": "surface energy and work function", "of": {"face": "(1 0 0)", "terminations": ["Mg2Rh, with Mg2Pd at 1.59 Å beneath it as cut", "Mg2Pd, with Mg2Rh at 1.59 Å beneath it as cut"]}, "method": {"name": "r²SCAN on a slab", "program": "dft", "known_error": "In our r²SCAN tests, work functions were 0.2 eV too low on average and up to 0.7 (37 faces of 16 crystals), and five elements' mean surface energies within 21% of measurement; compounds' are untested."}, "notes": ["The surface stress is rough: in our test on one face of a metal, it went from 0.8 to 1.9 N/m with the mesh and the thickness.", "The cut breaks 24.5 Mg–Mg (3.12 to 3.19 Å), 12.3 Mg–Pd (2.72 Å) and 12.3 Mg–Rh (2.67 Å) bonds per nm², for the two new faces together.", "The slab's two sides differ, so its energy and stress are their means, and any pair of numbers is in the order of the terminations.", "The slab is bare and stoichiometric. A learned potential (PET-OMat) chose its cut and starting positions, from which r²SCAN relaxed it, with its middle held. A reconstruction may have been missed, and no other thickness was tried."], "structure": {"cell": {"a": 3.189, "c": 10.238}, "sites": [["Mg", "2g", 0, 0, 0.3512], ["Mg", "2h", 0.5, 0.5, 0.1402], ["Rh", "1a", 0, 0, 0], ["Pd", "1d", 0.5, 0.5, 0.5]], "relaxed_in": "r²SCAN", "starting_structure": "a calculated one from the Alexandria database", "slab": {"atoms": 30, "thickness_A": 15.9, "surface_cell": {"a": 3.19, "b": 10.24, "gamma": 90.0}}}, "values": {"mean_surface_energy_J_per_m2": 1.47, "work_function_eV": [3.63, 3.55], "mean_tensile_surface_stress_averaged_over_directions_N_per_m": 1.4, "outer_atoms_move_out_from_slab_middle_A": [{"Mg": 0.03, "Rh": -0.18}, {"Mg": -0.06, "Pd": -0.11}]}, "ground_state": {"method": "r²SCAN", "program": "dft", "energy_above_hull_meV_per_atom": 8, "magnetic_order": "none"}, "notes_on_the_results": {"notes": ["Another cut of this face gives 1.4 J/m²."]}, "run_times": {"this_property": ["The learned potential PET-OMat, first guess at the structure, which DFT may not use (6 atoms): 12 s on 4 vCPUs (AMD EPYC).", "The learned potential PET-OMat, screening and relaxations of candidate slabs, 3 runs (at most 112 atoms): from 52 s (1 face) to 4.8 min (13 faces) on 16 vCPUs (AMD EPYC), summing to 7.0 min.", "r²SCAN relaxation in a fixed cell, 5 runs (cell with vacuum): from 39 s (12 atoms, 144 k-points, 4 steps) to 3.3 min (60 atoms, 24 k-points, 5 steps) on 16 vCPUs, summing to 9.3 min.", "r²SCAN single point, 4 runs: from 31 s (6 atoms, 2,023 k-points) to 44 s (6 atoms, 2,244 k-points) on 4 vCPUs (Intel Xeon), summing to 2.7 min.", "r²SCAN single point, 5 runs: from 20 s (12 atoms, 1,071 k-points) to 3.0 min (60 atoms, 51 k-points, cell with vacuum) on 16 vCPUs (Intel Xeon), summing to 7.7 min.", "Together these used 6.6 vCPU-hours.", "These runs were for 5 cuts of its faces together."]}}